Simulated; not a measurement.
{"material": "amorphous Hf₄₂Zr₃₉Al₁₉ oxide", "family": "amorphous high-κ oxides", "design": {"base": "Hf", "second": "Al", "second_percent": 19, "third": "Zr", "third_percent": 39, "fourth": null, "fourth_percent": 0, "nitrogen": 0}, "nominal_atomic_percent": {"Al": 6.54, "Hf": 14.46, "O": 65.58, "Zr": 13.43}, "method": "One cell of this glass, which learned potentials quenched from the melt and DFT then relaxed. One cell's values scatter about the glass's. Springs kept the hot anions from pairing. So fast a quench leaves more disorder than a real glass has, and the composition may really crystallise or unmix. VASP then calculated the cells in r²SCAN+rVV10 at one k-point, without spin. A cell counts as relaxed if no force is over 0.15 eV/Å. A learned potential proposes how the ions follow a strain or a field, and directions in which it slides are pinned. That can leave one cell's modulus a fifth too high. The moduli are Voigt's averages, an upper bound. Neighbours are counted within 1.32 times the cation's usual distance to its three nearest anions, and their means are over the cations. The mean bond length averages each kind of bond's median. The formation energy is from the elements' crystals and molecules, whose runs had their own cutoff and k-meshes, with no correction. The electrons' responses are plain r²SCAN's. The spectrum is of independent electrons on a finer mesh, with the empty bands raised by HSE06's shift. Tauc's line is fitted where α is 30,000 to 200,000 per cm, and no gap is given where it ends well below the cells' lowest transitions. The index is at 633 nm, from ε∞ in a finite field, with that spectrum's dispersion.", "check_against_measurements": {"summary": "Against measurements on dense films and bulk glasses of oxides and oxynitrides, this method's mean error, and its root-mean-square error in a change, were: density 1% low and 5% (45 cases); Young's modulus 18% low and 21% (29 cases); index 1% high and 3% (34 cases); dielectric constant κ 3% low and 37% (76 cases); Tauc gap 13% low and 23% (31 cases, and 1 with no value). Over amorphous materials of all sorts, they were 1% high and 2% for 50 bond lengths, and 1% high and 13% for 53 coordination numbers. No formation energy or thermal conductivity was compared.", "properties": {"density": {"bar": "met", "least_change_taken_as_resolved": "12%"}, "Young's modulus": {"bar": "missed, with an error in a change of 21% (23% among films), against a bar of 11% and 64% for predicting no change", "least_change_taken_as_resolved": "26%"}, "refractive index": {"bar": "missed, with an error in a change of 4.1% among films, against a bar of 3.5% and 19% for predicting no change", "least_change_taken_as_resolved": "7%"}, "dielectric constant κ": {"bar": "missed, with an error in a change of 37% (45% among films), against a bar of 15% and 90% for predicting no change", "least_change_taken_as_resolved": "57%"}, "Tauc gap": {"bar": "missed, with an error in a change of 23%, against a bar of 9% and 39% for predicting no change", "least_change_taken_as_resolved": "26%"}, "mean bond length": {"bar": "missed, with an error in a change of 2.7% among films, against a bar of 2% and 22% for predicting no change", "least_change_taken_as_resolved": "4%"}, "mean coordination number": {"bar": "missed, with an error in a change of 13% (15% among films), against a bar of 10% and 69% for predicting no change", "least_change_taken_as_resolved": "17%"}}}, "known_limit": "In the comparison with measurements, five of nine films with much La or Zr had a calculated κ of 1.6 to 1.8 times the measured one, though two of LaLuO₃ had a third too little. So a rise in κ that comes from adding either may not be real.", "atoms_in_the_cell": {"Al": 6, "Hf": 14, "O": 63, "Zr": 13}, "density_g_per_cm3": 6.756, "youngs_modulus_gpa": 134.424, "mean_coordination": 6.0, "mean_bond_length_angstrom": 2.064, "formation_energy_ev_per_atom": -3.568, "static_dielectric_constant": 18.164, "refractive_index": 2.055, "tauc_gap_ev": 5.344, "bulk_modulus_gpa": 128.761, "shear_modulus_gpa": 50.688, "electronic_dielectric_constant": 4.095, "hse06_gap_between_levels_at_gamma_ev": 5.204, "failures": [], "structure_from_the_learned_potential": {"cubic_cell_side_angstrom": 10.622, "positions_angstrom": {"Al": [[2.081, 7.744, 2.676], [0.534, 6.947, 7.266], [2.358, 0.224, 4.274], [4.515, 5.453, 3.471], [5.266, 10.465, 4.653], [4.373, 9.959, 1.165]], "Hf": [[0.97, 9.905, 7.459], [4.256, 10.2, 8.046], [5.9, 7.908, 9.981], [6.169, 8.018, 6.656], [2.633, 2.382, 9.027], [8.627, 5.024, 6.789], [3.201, 5.077, 0.465], [3.403, 5.784, 7.918], [7.821, 10.582, 7.395], [6.914, 2.662, 4.443], [8.748, 7.525, 9.044], [3.746, 2.514, 2.071], [1.068, 4.92, 4.876], [5.779, 1.591, 10.033]], "O": [[4.887, 1.09, 1.198], [1.855, 4.523, 9.484], [0.638, 8.554, 1.836], [1.268, 0.401, 5.698], [4.487, 4.675, 1.903], [4.536, 1.619, 8.506], [4.792, 9.883, 2.933], [5.242, 8.644, 4.961], [3.374, 3.778, 7.499], [8.851, 1.773, 4.954], [3.827, 7.111, 3.358], [3.841, 0.853, 5.075], [4.943, 2.85, 3.657], [2.667, 9.616, 0.776], [4.897, 8.221, 8.263], [5.128, 10.025, 10.007], [7.551, 9.085, 2.739], [0.589, 9.809, 9.79], [2.079, 3.864, 1.905], [7.661, 6.73, 6.96], [1.627, 2.915, 5.048], [6.213, 6.086, 3.605], [3.039, 9.227, 6.753], [1.89, 5.972, 6.513], [7.119, 6.243, 9.455], [7.329, 1.028, 8.937], [10.282, 4.498, 3.371], [3.744, 3.02, 10.622], [10.073, 5.889, 8.323], [3.378, 4.725, 4.629], [10.002, 8.395, 7.726], [8.473, 3.929, 8.524], [6.453, 3.307, 0.055], [2.425, 0.383, 8.46], [10.356, 3.95, 6.473], [0.804, 2.363, 8.03], [5.799, 10.374, 6.678], [5.778, 2.85, 6.085], [7.717, 3.399, 2.697], [0.932, 8.323, 6.039], [4.505, 6.594, 6.449], [2.36, 1.09, 2.684], [7.769, 8.383, 0.058], [2.397, 9.13, 3.884], [10.312, 1.525, 2.498], [8.103, 5.979, 1.37], [9.109, 7.164, 3.503], [5.044, 8.145, 1.114], [9.984, 9.791, 4.071], [7.872, 9.095, 5.805], [10.116, 7.314, 10.521], [2.304, 6.739, 1.138], [7.309, 8.893, 8.338], [9.776, 3.949, 0.191], [4.329, 6.065, 9.719], [9.401, 10.219, 1.351], [7.781, 4.432, 5.136], [10.066, 6.248, 5.806], [1.883, 7.318, 8.577], [1.161, 1.927, 0.134], [1.466, 6.69, 3.982], [9.808, 0.379, 7.213], [6.748, 0.669, 4.107]], "Zr": [[1.403, 8.083, 10.414], [0.82, 0.17, 1.084], [3.889, 2.949, 5.576], [10.608, 1.966, 5.983], [9.563, 8.2, 5.189], [10.564, 3.936, 8.889], [8.223, 5.261, 3.253], [9.153, 8.16, 1.622], [2.915, 7.72, 5.325], [5.801, 8.09, 3.006], [0.21, 3.265, 1.798], [7.797, 4.614, 10.479], [8.686, 0.274, 3.208]]}}, "structure_relaxed_by_dft": {"cubic_cell_side_angstrom": 10.607, "positions_angstrom": {"Al": [[2.072, 7.735, 2.675], [0.532, 6.929, 7.256], [2.351, 0.228, 4.275], [4.507, 5.444, 3.476], [5.26, 10.447, 4.652], [4.366, 9.947, 1.164]], "Hf": [[0.983, 9.869, 7.461], [4.26, 10.195, 8.009], [5.888, 7.907, 9.948], [6.168, 7.994, 6.635], [2.631, 2.368, 9.008], [8.616, 5.008, 6.786], [3.196, 5.071, 0.463], [3.387, 5.772, 7.912], [7.808, 10.571, 7.351], [6.897, 2.662, 4.44], [8.727, 7.518, 9.02], [3.743, 2.518, 2.067], [1.068, 4.91, 4.872], [5.75, 1.591, 10.008]], "O": [[4.885, 1.089, 1.205], [1.871, 4.537, 9.458], [0.632, 8.535, 1.834], [1.269, 0.386, 5.702], [4.486, 4.668, 1.902], [4.523, 1.624, 8.463], [4.782, 9.87, 2.933], [5.229, 8.625, 4.948], [3.371, 3.773, 7.489], [8.813, 1.759, 4.986], [3.817, 7.101, 3.345], [3.835, 0.848, 5.082], [4.932, 2.859, 3.659], [2.656, 9.61, 0.781], [4.888, 8.219, 8.228], [5.104, 10.023, 9.981], [7.543, 9.078, 2.73], [0.581, 9.787, 9.767], [2.08, 3.866, 1.897], [7.658, 6.716, 6.97], [1.622, 2.898, 5.045], [6.198, 6.081, 3.614], [3.044, 9.222, 6.723], [1.879, 5.946, 6.518], [7.102, 6.234, 9.442], [7.295, 1.008, 8.909], [10.272, 4.492, 3.373], [3.747, 3.011, 10.596], [10.057, 5.879, 8.307], [3.362, 4.727, 4.63], [9.98, 8.374, 7.687], [8.466, 3.925, 8.528], [6.443, 3.296, 0.059], [2.428, 0.371, 8.457], [10.342, 3.934, 6.478], [0.809, 2.352, 8.02], [5.801, 10.359, 6.634], [5.771, 2.846, 6.089], [7.722, 3.39, 2.69], [0.949, 8.294, 6.029], [4.497, 6.575, 6.437], [2.352, 1.105, 2.692], [7.754, 8.372, 0.051], [2.388, 9.122, 3.873], [10.287, 1.518, 2.501], [8.086, 5.989, 1.379], [9.101, 7.154, 3.499], [5.044, 8.155, 1.104], [9.98, 9.782, 4.067], [7.866, 9.071, 5.785], [10.103, 7.296, 10.496], [2.309, 6.735, 1.141], [7.286, 8.88, 8.317], [9.77, 3.966, 0.201], [4.322, 6.075, 9.706], [9.389, 10.197, 1.336], [7.763, 4.43, 5.13], [10.051, 6.225, 5.795], [1.874, 7.333, 8.551], [1.162, 1.934, 0.138], [1.456, 6.68, 3.98], [9.807, 0.366, 7.215], [6.727, 0.673, 4.088]], "Zr": [[1.399, 8.064, 10.402], [0.81, 0.163, 1.081], [3.877, 2.946, 5.577], [10.593, 1.947, 5.991], [9.576, 8.19, 5.184], [10.553, 3.93, 8.885], [8.224, 5.256, 3.262], [9.132, 8.133, 1.617], [2.926, 7.706, 5.314], [5.791, 8.079, 2.993], [0.21, 3.256, 1.802], [7.782, 4.612, 10.476], [8.665, 0.273, 3.201]]}}, "run_times": ["melt and quench on the learned potential PET-MAD-S 1.6 (with VASP's single points, to correct its pressure), 6 runs (96 to 102 atoms): 10,395 to 15,599 s each on 4 vCPUs (AMD EPYC).", "r²SCAN+rVV10 relaxation in VASP, 6 runs (96 to 102 atoms): 189 to 1,071 s each on 16 vCPUs (AMD EPYC, Intel Xeon).", "r²SCAN response to a field in VASP, 4 runs (96 to 101 atoms): 1,032 to 1,903 s each on 16 vCPUs (AMD EPYC, Intel Xeon).", "r²SCAN+rVV10 force constants in VASP, 4 runs (96 to 101 atoms): 562 to 806 s each on 16 vCPUs (AMD EPYC, Intel Xeon).", "r²SCAN+rVV10 elastic constants in VASP, 5 runs (96 to 102 atoms): 687 to 1,402 s each on 16 vCPUs (AMD EPYC, Intel Xeon).", "HSE06 levels in VASP, 4 runs (96 to 101 atoms): 152 to 308 s each on 16 vCPUs (AMD EPYC, Intel Xeon).", "r²SCAN optical spectrum in VASP, 4 runs (96 to 101 atoms): 414 to 684 s each on 16 vCPUs (AMD EPYC, Intel Xeon).", "r²SCAN+rVV10 elastic constants in VASP, with no result: 1,308 s on 16 vCPUs (AMD EPYC)."]}